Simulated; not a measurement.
{"reaction": "InCl2(NHEt) → InHCl2 + HN=CHMe", "what": "β-Hydride elimination from NHEt in dichloro(ethylamido)indium, in the gas", "ligands": {"NHEt": "ethylamido"}, "about": "Each species is calculated as one uncharged molecule in vacuum, in its lowest form found, whatever its form in a real solid, liquid or vapour. Molecules are chosen to fill series, and some have never been made.", "series": ["β-Hydride elimination from NHEt in MCl2(NHEt), in the gas", "β-Hydride elimination from X in InCl2X, in the gas"], "method": {"program": "The DFT code, in Gaussian basis sets, with all electrons and scalar relativity (X2C).", "structures": "Shapes, conformers and spins were searched with the learned potential OrbMol-v2. The lowest few of each spin were then relaxed in PBE0-D3(BJ), which also gave the harmonic vibrations. That used x2c-TZVPPall on C and H, and the energies' basis on other atoms.", "energies": "Single points on those structures, each with a search for lower electronic states, in x2c-TZVPPall (quadruple zeta from K on) with added diffuse functions, and with no counterpoise correction. Open shells are unrestricted, and so is a singlet where that lowers it. Each species has the spin that is lowest in ωB97M-V, which is the main method. ωB97M(2) is a double hybrid.", "CCSD(T)": "On restricted Hartree–Fock orbitals, in x2c-TZVPPall, plus MP2's change on going to x2c-QZVPPall with added diffuse functions. Hf to Hg instead have cc-pwCVTZ-PP and cc-pwCVQZ-PP, with core potentials. The valence is correlated, with any shells just under it, and the rest is frozen. It isn't extrapolated to a complete basis.", "thermal_terms": "An ideal gas at 1 bar, of rigid rotors with PBE0-D3(BJ)'s unscaled harmonic vibrations. The entropy of modes under about 100 cm⁻¹ is damped by Grimme's formula. Only one conformer counts, so entropies and free energies of floppy molecules are rough. All the methods share these terms, and the spin–orbit shift.", "charges_and_bond_orders": "Intrinsic charges and spin populations come from the DFT code's own form of intrinsic atomic orbitals, and bond orders are Wiberg–Mayer indices in similar orbitals.", "spin_orbit_coupling": "Its shift is that of self-consistent two-component PBE0, in a triple-zeta basis with spin–orbit core potentials on heavy atoms. A light degenerate radical has its first-order lowering instead, and a free F, Cl or Br atom has its hydride's shift plus that lowering (an atom's from the DFT code's built-in PBE atom)."}, "check_against_measurements": "This kind of step is unchecked, as the check had no such case. On 16 measured enthalpies of reductive elimination (of H2, CH4, SiH4 or a halogen, mostly from groups 13 and 14), ωB97M-V is off by a mean of 11 kJ/mol (3.7%), and passes the marks that were set beforehand.", "check_of_the_search": "Of 139 random reactions that were searched again, with 2.5 times the effort and other random starts, 0 of 263 species and 2 of 32 saddles came out over 4 kJ/mol lower. The largest fall in a barrier was 41 kJ/mol (13%). The reaction enthalpies moved by a mean of 0.1 kJ/mol (0.04%). That leaves out 1 whose repeat hadn't ended.", "products_less_reactants": {"enthalpy_at_298_K_kJ_per_mol": {"ωB97M-V": 86.4, "PBE0-D3(BJ)": 97.3, "r²SCAN-D4": 92.1, "ωB97M(2)": 93.2, "CCSD(T)": 92.2}, "agreement": "The 5 values agree on its sign. They span 11 kJ/mol, or 13% of ωB97M-V's.", "its_parts_kJ_per_mol": {"ωB97M-V electronic energy": 105.3, "spin–orbit shift": -0.1, "PBE0-D3(BJ) zero-point energy": -19.6, "heating to 298 K": 0.7}, "PBE0-D3(BJ)_entropy_at_298_K_J_per_mol_K": 159, "ωB97M-V_Gibbs_energy_at_1_bar_kJ_per_mol": {"298 K": 39, "500 K": 4, "700 K": -32}, "D3(BJ)_dispersion's_part_of_PBE0's_value_kJ_per_mol": 9.9}, "barrier": {"path": "One step, in the reactant's spin, in which a hydrogen moves from the ligand's β carbon to the centre, through a four-membered ring. No other mechanism was searched, and one may be faster.", "search": "It's the lowest found in 16 tries with the learned potential OrbMol-v2, refined in PBE0-D3(BJ). It was followed downhill to both sides in PBE0-D3(BJ) too.", "check_against_measurements": "This reaction counts as unchecked, as the check had too few cases like it. A check on 9 measured activation energies (of β-hydride elimination from alkyls of B, Al and Ga, and of the decay of SiH4, Si2H6 and GeH4) missed its marks, as only 5 gave a saddle in PBE0. With ωB97M-V added for such saddles, 9 of the same cases give one, and ωB97M-V is off by a mean of 10 kJ/mol (6.3%), and most on Si2H6, whose saddle lies under its products. Its changes between like molecules are 83% off, and too few are clear for a verdict.", "from_the_separate_reactants_to_the_saddle_without_tunnelling": {"enthalpy_at_298_K_kJ_per_mol": {"ωB97M-V": 145.3, "PBE0-D3(BJ)": 142.7, "r²SCAN-D4": 132.1, "ωB97M(2)": 148.1, "CCSD(T)": 149.5}, "agreement": "The 5 values agree on its sign. They span 17 kJ/mol, or 12% of ωB97M-V's.", "its_parts_kJ_per_mol": {"ωB97M-V electronic energy": 161.1, "spin–orbit shift": 0.1, "PBE0-D3(BJ) zero-point energy": -14.4, "heating to 298 K": -1.5}, "PBE0-D3(BJ)_entropy_at_298_K_J_per_mol_K": -12, "ωB97M-V_Gibbs_energy_at_1_bar_kJ_per_mol": {"298 K": 149, "500 K": 150, "700 K": 151}, "D3(BJ)_dispersion's_part_of_PBE0's_value_kJ_per_mol": -1.1}, "saddle_in_PBE0-D3(BJ)": {"imaginary_wavenumber_cm⁻¹": 883, "breaking": [{"bond": "C–H", "length_Å": 1.618, "order": 0.36}, {"bond": "In–N", "length_Å": 2.171, "order": 0.5}], "forming": [{"bond": "In–H", "length_Å": 1.901, "order": 0.42}], "moving_hydrogen's_intrinsic_charge_e": -0.16, "centre's_intrinsic_charge_e": 0.99, "atoms_Å": "In 0.000 0.000 0.000; Cl -1.546 1.005 1.400; Cl -0.456 -1.600 -1.601; C 3.227 1.315 1.221; C 2.362 0.749 0.147; N 1.472 1.501 -0.540; H 3.983 1.940 0.735; H 3.737 0.533 1.782; H 2.655 1.939 1.907; H 1.569 -0.369 1.007; H 2.812 -0.059 -0.428; H 1.267 2.365 -0.047"}}, "rates": {"method": "Transition-state theory for this one path, with no tunnelling or recrossing. It's capped where the step or its reverse would outrun the collisions of hard spheres 5 Å across. It's the forward rate alone, in the high-pressure limit, so a small molecule at a reactor's pressure can be far slower, and a surface far faster. The rates aren't checked against measurements, and an error of 10 kJ/mol changes one 8-fold at 300 °C. The methods share their entropies, whose error can be tenfold too, and isn't in the spread.", "200 °C": {"log10_of_the_rate_per_s": {"ωB97M-V": -3.5, "PBE0-D3(BJ)": -3.3, "r²SCAN-D4": -2.1, "ωB97M(2)": -3.9, "CCSD(T)": -4.0}, "spread_across_methods_in_powers_of_ten": 1.9, "in_ωB97M-V": {"set_by": "the saddle", "ΔH_kJ_per_mol": 145, "log10_of_the_prefactor_of_exp(−ΔH/RT)_per_s": 12.4}}, "300 °C": {"log10_of_the_rate_per_s": {"ωB97M-V": -0.6, "PBE0-D3(BJ)": -0.4, "r²SCAN-D4": 0.6, "ωB97M(2)": -0.9, "CCSD(T)": -1.0}, "spread_across_methods_in_powers_of_ten": 1.6, "in_ωB97M-V": {"set_by": "the saddle", "ΔH_kJ_per_mol": 145, "log10_of_the_prefactor_of_exp(−ΔH/RT)_per_s": 12.6}}, "400 °C": {"log10_of_the_rate_per_s": {"ωB97M-V": 1.5, "PBE0-D3(BJ)": 1.7, "r²SCAN-D4": 2.5, "ωB97M(2)": 1.2, "CCSD(T)": 1.1}, "spread_across_methods_in_powers_of_ten": 1.4, "in_ωB97M-V": {"set_by": "the saddle", "ΔH_kJ_per_mol": 144, "log10_of_the_prefactor_of_exp(−ΔH/RT)_per_s": 12.7}}}, "species": [{"species": "InCl2(NHEt)", "name": "dichloro(ethylamido)indium", "formula": "C2H6Cl2InN", "spin": "singlet", "starts_relaxed": {"by the learned potential": 32, "by DFT, until clearly higher": 2}, "in_PBE0-D3(BJ)": {"bonds_to_the_centre": [{"ligand": "Cl", "count": 2, "distances_Å": {"In–Cl": 2.315}, "bond_order": 0.89, "relaxed_force_constant_N_per_m": 210, "ligand's_intrinsic_charge_e": -0.38}, {"ligand": "NHEt", "count": 1, "distances_Å": {"In–N": 1.999}, "bond_order": 0.95, "relaxed_force_constant_N_per_m": 253, "ligand's_intrinsic_charge_e": -0.28}], "angles_degrees": {"Cl–In–Cl": [117], "Cl–In–N": [119, 123]}, "centre's_charge_e": {"intrinsic": 1.03, "Bader": 1.6}, "dipole_moment_D": 3.29, "highest_filled_level_eV": -7.29, "orbital_gap_eV": 5.25, "zero_point_energy_kJ_per_mol": 221.2, "entropy_at_298_K_J_per_mol_K": 416, "strongest_harmonic_infrared_bands_[cm⁻¹,km/mol]": [[379, 76], [456, 70], [610, 38], [1139, 95], [3111, 41]], "atoms_Å": "In 0.000 0.000 0.000; Cl -0.546 -0.994 2.017; Cl -1.712 0.314 -1.518; C 2.964 1.752 1.359; C 2.935 0.431 0.612; N 1.924 0.336 -0.427; H 3.119 2.587 0.672; H 3.767 1.770 2.100; H 2.019 1.918 1.885; H 2.777 -0.386 1.321; H 3.914 0.248 0.153; H 2.085 0.982 -1.187"}}, {"species": "InHCl2", "name": "dichlorohydridoindium", "formula": "HCl2In", "spin": "singlet", "starts_relaxed": {"by the learned potential": 16, "by DFT, until clearly higher": 3}, "in_PBE0-D3(BJ)": {"bonds_to_the_centre": [{"ligand": "H", "count": 1, "distances_Å": {"In–H": 1.695}, "bond_order": 0.89, "relaxed_force_constant_N_per_m": 211, "ligand's_intrinsic_charge_e": -0.16}, {"ligand": "Cl", "count": 2, "distances_Å": {"In–Cl": 2.314}, "bond_order": 0.92, "relaxed_force_constant_N_per_m": 215, "ligand's_intrinsic_charge_e": -0.38}], "angles_degrees": {"Cl–In–Cl": [112], "Cl–In–H": [124]}, "centre's_charge_e": {"intrinsic": 0.91, "Bader": 1.44}, "dipole_moment_D": 2.55, "highest_filled_level_eV": -8.94, "orbital_gap_eV": 6.95, "zero_point_energy_kJ_per_mol": 21.4, "entropy_at_298_K_J_per_mol_K": 312, "strongest_harmonic_infrared_bands_[cm⁻¹,km/mol]": [[360, 161], [378, 42], [465, 40], [1901, 87]], "atoms_Å": "In 0.000 0.000 0.000; H -1.133 -0.720 -1.036; Cl 2.252 -0.532 0.026; Cl -0.516 1.632 1.557"}}, {"species": "HN=CHMe", "name": "ethanimine", "formula": "C2H5N", "smiles": "CC=N", "spin": "singlet"}], "run_times": ["search over shapes, conformers and spins, with the learned potential OrbMol-v2, 3 runs (4 to 12 atoms): 15 to 98 s each on 4 vCPUs (AMD EPYC).", "PBE0-D3(BJ) relaxations and vibrations, in the DFT code (12 atoms): 172 s on 8 vCPUs (AMD EPYC).", "single points in four functionals, with PBE0's charges and bond orders, in the DFT code, 2 runs (12 atoms): 82 to 86 s each on 8 vCPUs (AMD EPYC).", "PBE0-D3(BJ) relaxations and vibrations, in the DFT code, 2 runs (4 to 8 atoms): 80 to 104 s each on 4 vCPUs (AMD EPYC).", "single points in four functionals, with PBE0's charges and bond orders, in the DFT code, 2 runs (4 to 8 atoms): 29 to 60 s each on 4 vCPUs (AMD EPYC).", "PBE0 single points without and with spin–orbit coupling, in the DFT code, 4 runs (4 to 12 atoms): 7 to 19 s each on 4 vCPUs (AMD EPYC).", "CCSD(T) in a triple-zeta basis, and MP2 in a quadruple-zeta one, in the DFT code, 2 runs (12 atoms): 93 to 105 s each on 16 vCPUs (AMD EPYC).", "CCSD(T) in a triple-zeta basis, and MP2 in a quadruple-zeta one, in the DFT code, 2 runs (4 to 8 atoms): 13 to 14 s each on 8 vCPUs (AMD EPYC).", "search for the saddle point, with the learned potential OrbMol-v2 (12 atoms): 148 s on 4 vCPUs (AMD EPYC).", "PBE0-D3(BJ) saddle search and vibrations, in the DFT code (12 atoms): 400 s on 8 vCPUs (AMD EPYC)."]}